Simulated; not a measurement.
{"formula": "K2Hg3Sn2S8", "space_group": "Aea2", "property": "relaxed structure and ground state", "method": {"name": "PBEsol", "program": "VASP 6.6.1", "in_general": "The crystal is relaxed with density functional theory in VASP, a plane-wave PAW code, using PBEsol, a GGA functional, with spin. DFT starts from a learned potential's guess (PET-MAD or PET-OMat) where that lies near the starting structure, and from the starting structure too where the guess goes far. A few collinear magnetic orders are tried wherever a moment survives, and the relaxation keeps the starting symmetry unless such an order lowers it. All this is at 0 K, for perfectly ordered crystals, without zero-point energy, spin–orbit coupling, a Hubbard U or long-range dispersion forces. VASP gives the energies, forces and stresses, and our own optimiser moves the atoms and the cell, with the stress corrected for the finite cutoff."}, "values": {"volume_Å3_per_atom": 27.34, "density_g_per_cm3": 4.75, "formation_energy_eV_per_atom": -0.541, "band_gap_eV": 1.29, "least_direct_gap_eV": 1.88, "magnetic_order": "none"}, "structure": {"cell": {"a": 19.558, "b": 9.869, "c": 8.5}, "sites": [["K", "8b", 0.1187, 0.2095, 0], ["Hg", "4a", 0, 0, 0.3507], ["Hg", "8b", 0.2459, 0.4627, 0.1957], ["Sn", "8b", 0.1335, 0.2157, 0.5053], ["S", "8b", 0.03, 0.2303, 0.3467], ["S", "8b", 0.1254, 0.0118, 0.6612], ["S", "8b", 0.1323, 0.419, 0.6643], ["S", "8b", 0.2331, 0.2141, 0.3481]], "relaxed_in": "PBEsol", "starting_structure": "a measured one from the Crystallography Open Database", "before_relaxation": {"space_group": "Aea2", "cell": {"a": 19.563, "b": 9.853, "c": 8.467}, "sites": [["K", "8b", 0.1163, 0.2066, 0], ["Hg", "4a", 0, 0, 0.3543], ["Hg", "8b", 0.2452, 0.4607, 0.1953], ["Sn", "8b", 0.1332, 0.215, 0.5071], ["S", "8b", 0.0308, 0.2302, 0.3483], ["S", "8b", 0.125, 0.0108, 0.6609], ["S", "8b", 0.1328, 0.4167, 0.665], ["S", "8b", 0.233, 0.2126, 0.3537]]}}, "measured": ["Measured at an unlisted temperature: a = 19.563 Å, b = 9.853 Å and c = 8.467 Å (Liao et al., Journal of the American Chemical Society, 2003; COD 4114010). The relaxed volume is 0.5% larger. In the measured cell, the relaxed fractional coordinates put every atom within 0.06 Å of its measured place."], "notes_on_the_results": {"notes": ["Relaxed K₂Hg₃Sn₂S₈: space group Aea2, 30 atoms in the primitive cell, 27.34 Å³ per atom, 4.75 g/cm³", "Neighbours: K has 8 S at 3.17 to 3.71 Å [KS₈ triangular dodecahedron]. Hg1 has 4 S (2 at 2.35 and 2 at 3.14 Å, the nearest two 178° apart) [HgS₄, with angles of 87, 92, 119 and 178°; 2 more S at 3.60 Å]. Hg2 has 4 S (2 at 2.42 to 2.43 and 2 at 2.79 to 2.83 Å, the nearest two 167° apart) [HgS₄, with angles of 89 to 167°]. Sn has 4 S (1 at 2.36, 2 at 2.42 and 1 at 2.44 Å) [SnS₄ tetrahedron, angles 105 to 113°]. S1 and S2 have 1 Hg at 2.35 to 2.42 Å, 1 Sn at 2.42 to 2.44 Å (Hg–S–Sn 98 to 100°) and 2 K at 3.24 to 3.48 Å. S3 has 1 Sn at 2.42 Å, 2 Hg at 2.43 and 3.14 Å and 2 K at 3.20 and 3.53 Å. S4 has 1 Sn at 2.36 Å, 2 Hg at 2.79 and 2.83 Å and 2 K at 3.17 and 3.71 Å. The shortest Hg–Sn distance is 3.62 Å and K–Hg 3.90 Å.", "Formation energy: −0.541 eV per atom, from bcc K (space group Im-3m), solid Hg (space group R-3m), white Sn (space group I4_1/amd; PBEsol puts this form 30 meV per atom lower than grey Sn) and orthorhombic S₈ (space group Fddd).", "Magnetism: no moments survive from a start with parallel spins.", "Band gap (PBEsol): 1.29 eV, indirect, from the zone-boundary point k = (0, 1, 0) to Γ. The least direct gap is 1.88 eV, at Γ. Here k is in the reciprocal axes of the conventional cell."]}, "run_times": {"this_calculation": ["VASP, PBEsol single point, 2 runs (30 atoms): 3.5 min (9 k-points, spin-polarised, light settings) and 5.5 min (30 k-points) on 32 vCPUs (AMD EPYC).", "The learned potential PET-OMat, finite-difference Hessian to precondition DFT's relaxation (30 atoms): 13 s on 4 vCPUs (AMD EPYC).", "VASP, PBEsol relaxation (30 atoms, 9 k-points, 3 steps): 5.0 min on 32 vCPUs (AMD EPYC).", "VASP, PBEsol single point with band energies (30 atoms, 16 k-points, bands at 43 k-points): 17 min on 32 vCPUs (AMD EPYC).", "Together these used 17 vCPU-hours."]}}